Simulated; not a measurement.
{"series": "Ions by the loss of I from CF₃₋ₙIₙ, in the gas", "what_changes": "the number of F ligands that I replaces, n", "about": "These values are gathered from the members' own records, and the series may have further members that aren't given here. A pair of members is compared in the methods that have both. The methods disagree on it if two put it in opposite orders, each by more than any stated margin, and it's otherwise too close to tell if one is within that margin. Signs are counted likewise. A percentage is null where the mean size is within the margin. Agreement between methods doesn't show that they're right.", "quantities": [{"quantity": "the threshold at 0 K of dissociative attachment, with the electron on what is lost, in eV", "methods_and_checks": ["A threshold is the least energy that an electron has to bring for the parts at rest, with no barrier or resonance calculated, and a negative one means that the step gives out energy. Single points in PySCF, in a triple-zeta basis with diffuse functions (quadruple zeta for CCSD(T)), on ωB97X-D3(BJ) structures, with a shared spin–orbit shift and, unless the value is vertical, zero-point energy. A member may never have been made. Each ion has the lowest form that any start reached. Other isomers weren't searched for, and may lie lower. Thresholds of attachment aren't checked against measurements."], "members": [{"member": "e⁻ + CF2I → CF2 + I⁻", "ωB97M-V": -2.3, "PBE0-D3(BJ)": -1.87, "r²SCAN-D4": -1.83, "B2GP-PLYP-D3(BJ)": -2.09, "CCSD(T)": -2.27}, {"member": "e⁻ + CFI2 → CFI + I⁻", "ωB97M-V": -1.59, "PBE0-D3(BJ)": -1.29, "r²SCAN-D4": -1.37, "B2GP-PLYP-D3(BJ)": -1.39, "CCSD(T)": -1.59}, {"member": "e⁻ + CI3 → CI2 + I⁻", "ωB97M-V": -1.05, "PBE0-D3(BJ)": -0.88, "r²SCAN-D4": -1.05, "B2GP-PLYP-D3(BJ)": -0.92, "CCSD(T)": -1.13}], "agreement": {"margin": 0.05, "all methods": {"on_each_member's_sign": {"agree": 3, "disagree": 0}, "on_each_pair's_order": {"agree": 3, "disagree": 0}}, "PBE0-D3(BJ) against ωB97M-V": {"on_each_member's_sign": {"agree": 3, "disagree": 0}, "on_each_pair's_order": {"agree": 3, "disagree": 0}, "mean_difference": 0.3, "mean_absolute_difference_as_percent_of_the_mean_size": 18.2, "mean_absolute_difference_in_changes_between_members_as_percent_of_their_mean_size": 20.8}, "r²SCAN-D4 against ωB97M-V": {"on_each_member's_sign": {"agree": 3, "disagree": 0}, "on_each_pair's_order": {"agree": 3, "disagree": 0}, "mean_difference": 0.23, "mean_absolute_difference_as_percent_of_the_mean_size": 14.0, "mean_absolute_difference_in_changes_between_members_as_percent_of_their_mean_size": 37.6}, "B2GP-PLYP-D3(BJ) against ωB97M-V": {"on_each_member's_sign": {"agree": 3, "disagree": 0}, "on_each_pair's_order": {"agree": 3, "disagree": 0}, "mean_difference": 0.18, "mean_absolute_difference_as_percent_of_the_mean_size": 10.9, "mean_absolute_difference_in_changes_between_members_as_percent_of_their_mean_size": 6.4}, "CCSD(T) against ωB97M-V": {"on_each_member's_sign": {"agree": 3, "disagree": 0}, "on_each_pair's_order": {"agree": 3, "disagree": 0}, "mean_difference": -0.0167, "mean_absolute_difference_as_percent_of_the_mean_size": 2.2, "mean_absolute_difference_in_changes_between_members_as_percent_of_their_mean_size": 8.8}}}, {"quantity": "the threshold at 0 K of dissociative ionisation, in eV", "methods_and_checks": ["A threshold is the least energy that an electron has to bring for the parts at rest, with no barrier or resonance calculated, and a negative one means that the step gives out energy. Single points in PySCF, in a triple-zeta basis with diffuse functions (quadruple zeta for CCSD(T)), on ωB97X-D3(BJ) structures, with a shared spin–orbit shift and, unless the value is vertical, zero-point energy. A member may never have been made. Each ion has the lowest form that any start reached. Other isomers weren't searched for, and may lie lower. The check that follows covers only the members that are marked as within it. On 16 measured thresholds of dissociative ionisation (of halomethanes, three hydrides and three carbonyls), ωB97M-V is off by a mean of 0.25 eV (2.1%), which passes the limit of 3% that was set beforehand, as do its trends."], "members": [{"member": "e⁻ + CF2I → CF2⁺ + I + 2 e⁻", "ωB97M-V": 12.02, "PBE0-D3(BJ)": 12.23, "r²SCAN-D4": 12.2, "B2GP-PLYP-D3(BJ)": 12.07, "CCSD(T)": 12.08}, {"member": "e⁻ + CFI2 → CFI⁺ + I + 2 e⁻", "ωB97M-V": 10.66, "PBE0-D3(BJ)": 10.83, "r²SCAN-D4": 10.75, "B2GP-PLYP-D3(BJ)": 10.7, "CCSD(T)": 10.66}, {"member": "e⁻ + CI3 → CI2⁺ + I + 2 e⁻", "ωB97M-V": 10.06, "PBE0-D3(BJ)": 10.1, "r²SCAN-D4": 9.92, "B2GP-PLYP-D3(BJ)": 10.0, "CCSD(T)": 9.96}], "agreement": {"margin": 0.05, "all methods": {"on_each_member's_sign": {"agree": 3, "disagree": 0}, "on_each_pair's_order": {"agree": 3, "disagree": 0}}, "PBE0-D3(BJ) against ωB97M-V": {"on_each_member's_sign": {"agree": 3, "disagree": 0}, "on_each_pair's_order": {"agree": 3, "disagree": 0}, "mean_difference": 0.14, "mean_absolute_difference_as_percent_of_the_mean_size": 1.3, "mean_absolute_difference_in_changes_between_members_as_percent_of_their_mean_size": 8.7}, "r²SCAN-D4 against ωB97M-V": {"on_each_member's_sign": {"agree": 3, "disagree": 0}, "on_each_pair's_order": {"agree": 3, "disagree": 0}, "mean_difference": 0.0433, "mean_absolute_difference_as_percent_of_the_mean_size": 1.3, "mean_absolute_difference_in_changes_between_members_as_percent_of_their_mean_size": 16.3}, "B2GP-PLYP-D3(BJ) against ωB97M-V": {"on_each_member's_sign": {"agree": 3, "disagree": 0}, "on_each_pair's_order": {"agree": 3, "disagree": 0}, "mean_difference": 0.01, "mean_absolute_difference_as_percent_of_the_mean_size": 0.5, "mean_absolute_difference_in_changes_between_members_as_percent_of_their_mean_size": 5.6}, "CCSD(T) against ωB97M-V": {"on_each_member's_sign": {"agree": 3, "disagree": 0}, "on_each_pair's_order": {"agree": 3, "disagree": 0}, "mean_difference": -0.0133, "mean_absolute_difference_as_percent_of_the_mean_size": 0.5, "mean_absolute_difference_in_changes_between_members_as_percent_of_their_mean_size": 8.2}}}, {"quantity": "the threshold at 0 K of dissociative attachment, with the electron on what remains, in eV", "methods_and_checks": ["A threshold is the least energy that an electron has to bring for the parts at rest, with no barrier or resonance calculated, and a negative one means that the step gives out energy. Single points in PySCF, in a triple-zeta basis with diffuse functions (quadruple zeta for CCSD(T)), on ωB97X-D3(BJ) structures, with a shared spin–orbit shift and, unless the value is vertical, zero-point energy. A member may never have been made. Each ion has the lowest form that any start reached. Other isomers weren't searched for, and may lie lower. Thresholds of attachment aren't checked against measurements."], "members": [{"member": "e⁻ + CF2I → CF2⁻ + I", "ωB97M-V": 0.48, "PBE0-D3(BJ)": 0.78, "r²SCAN-D4": 0.75, "B2GP-PLYP-D3(BJ)": 0.58, "CCSD(T)": 0.53}, {"member": "e⁻ + CFI2 → CFI⁻ + I", "ωB97M-V": -0.25, "PBE0-D3(BJ)": -0.01, "r²SCAN-D4": -0.12, "B2GP-PLYP-D3(BJ)": -0.11, "CCSD(T)": -0.19}, {"member": "e⁻ + CI3 → CI2⁻ + I", "ωB97M-V": -0.34, "PBE0-D3(BJ)": -0.22, "r²SCAN-D4": -0.4, "B2GP-PLYP-D3(BJ)": -0.21, "CCSD(T)": -0.38}], "agreement": {"margin": 0.05, "all methods": {"on_each_member's_sign": {"agree": 2, "disagree": 0, "too_close_to_tell": 1}, "on_each_pair's_order": {"agree": 3, "disagree": 0}}, "PBE0-D3(BJ) against ωB97M-V": {"on_each_member's_sign": {"agree": 2, "disagree": 0, "too_close_to_tell": 1}, "on_each_pair's_order": {"agree": 3, "disagree": 0}, "mean_difference": 0.22, "mean_absolute_difference_as_percent_of_the_mean_size": 61.7, "mean_absolute_difference_in_changes_between_members_as_percent_of_their_mean_size": 22.0}, "r²SCAN-D4 against ωB97M-V": {"on_each_member's_sign": {"agree": 3, "disagree": 0}, "on_each_pair's_order": {"agree": 3, "disagree": 0}, "mean_difference": 0.113, "mean_absolute_difference_as_percent_of_the_mean_size": 43.0, "mean_absolute_difference_in_changes_between_members_as_percent_of_their_mean_size": 40.2}, "B2GP-PLYP-D3(BJ) against ωB97M-V": {"on_each_member's_sign": {"agree": 3, "disagree": 0}, "on_each_pair's_order": {"agree": 3, "disagree": 0}, "mean_difference": 0.123, "mean_absolute_difference_as_percent_of_the_mean_size": 34.6, "mean_absolute_difference_in_changes_between_members_as_percent_of_their_mean_size": 4.9}, "CCSD(T) against ωB97M-V": {"on_each_member's_sign": {"agree": 3, "disagree": 0}, "on_each_pair's_order": {"agree": 3, "disagree": 0}, "mean_difference": 0.0233, "mean_absolute_difference_as_percent_of_the_mean_size": 14.0, "mean_absolute_difference_in_changes_between_members_as_percent_of_their_mean_size": 12.2}}}]}